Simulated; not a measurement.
{"formula": "NbS2", "space_group": "P6_3/mmc", "property": "relaxed structure and formation energy", "method": {"name": "r²SCAN+rVV10", "program": "dft", "known_error": "On layered crystals in our tests, it missed measured formation enthalpies by 0.08 eV per atom and volumes by 1.9% on average. Its competing phases and elements may have used one too. Put on one zero, their energies agreed within 0.13 meV per atom in nine of ten, but about one magnetic run in fifty ended in another state."}, "notes": ["A learned potential took the relaxation's first steps, and DFT finished it. No distortion of lower symmetry was looked for, except any that an order of spins or orbitals brings, so the crystal may be unstable against one.", "The hull is built from a list of measured and predicted phases of these elements, in the same method. Most of those were relaxed by a learned potential and then loosely by DFT, which in a few left the potential's cell as it was.", "In our tests the cohesive energies of 22 transition metals missed by 0.4 eV per atom on average, and a compound carries its elements' errors in proportion.", "The formation energy is relative to bcc Nb and orthorhombic S₈.", "Its gap is called direct or indirect in the zone of the magnetic cell, which is 4 times as large as the crystal's primitive cell and folds its bands.", "r²SCAN+rVV10 can choose the wrong magnetic order, or give one to a crystal that really has none."], "caution": "Some of these results are doubtful; see the notes after them.", "structure": {"cell": {"a": 3.34, "c": 12.14}, "sites": [["Nb", "2b", 0, 0, 0.25], ["S", "4f", "1/3", "2/3", 0.1216]], "relaxed_in": "r²SCAN+rVV10", "before_relaxation": {"source": "a calculated one from the Materials Project", "space_group": "P6_3/mmc", "cell": {"a": 3.369, "c": 12.625}, "sites": [["Nb", "2b", 0, 0, 0.25], ["S", "4f", "1/3", "2/3", 0.1262]]}}, "values": {"formation_energy_eV_per_atom": -1.226, "energy_above_hull_meV_per_atom": 0, "cohesive_energy_eV_per_atom": 5.53, "band_gap_eV": 0.15, "gap_is_direct": false, "least_direct_gap_eV": 0.28, "density_g_per_cm3": 4.45, "volume_Å3_per_atom": 19.55, "magnetic_order": "antiferromagnetic", "kind_of_order_is_decided_in_this_method": true, "net_moment_μB_per_formula_unit": 0.0, "dimensions_of_bonding": 2, "is_polar": false, "nearest_neighbours_Å": {"Nb–S": 2.48}, "neighbours": {"Nb": "6 S at 2.48 Å and 6 Nb at 3.34 Å [NbS₆ trigonal prism]", "S": "3 Nb at 2.48 Å"}, "lowest_mixture_of_other_formulas": [{"formula": "Nb25S48", "space_group": "Cm", "share_of_atoms": 0.901, "formation_energy_eV_per_atom": -1.252, "structure_is_from": "the Materials Project"}, {"formula": "NbS3", "space_group": "P2_1/m", "share_of_atoms": 0.099, "formation_energy_eV_per_atom": -0.973, "structure_is_from": "the Materials Project"}], "energy_above_that_mixture_meV_per_atom": -2}, "measured": ["Measured: band gap 0 eV (2H, a metal, no gap).", "Measured: band gap 0 eV (a metal, no gap).", "Measured on NbS2 (phase not stated): cohesive energy 5.68 eV per atom.", "Measured: density 4.41 g/cm³ (hexagonal).", "Measured on NbS2 (phase not stated): formation enthalpy -356 kJ/mol (298.15 K)."], "notes_on_the_results": {"notes": ["Through its 6 S, Nb shares edges with 6 Nb.", "The strongest bonds, judged by their lengths, form layers, and the shortest contact between those is S–S at 3.53 Å.", "Another structure of this formula, one from the Materials Project in space group R3m, lies 2 meV per atom above the crystal, which counts as a tie, and has nearly the same volume.", "The relaxed crystal is itself among the listed phases, one from the Materials Project, and the Materials Project or the COD lists a sample in its space group.", "In its magnetic order, a distortion shifts atoms by up to 0.02 Å, which is averaged out in the structure that is given.", "Calculated moments can open a gap as narrow as this crystal's in one that is really a metal, as r²SCAN's do in TaSe₂, though a real gap may also be wider."]}, "run_times": {"relaxation_and_ground_state": ["r²SCAN+rVV10 single point, 4 runs (6 atoms): from 3 s (576 k-points, light settings) to 7 s (576 k-points, spin-polarised, light settings) on 4 vCPUs (AMD EPYC), summing to 19 s.", "r²SCAN+rVV10 single point, 8 runs (spin-polarised, light settings): from 4 s (12 atoms, 288 k-points) to 16 s (24 atoms, 144 k-points) on 16 vCPUs (AMD EPYC), summing to 69 s.", "r²SCAN+rVV10 relaxation, 5 runs (spin-polarised): from 6 s (6 atoms, 363 k-points, 7 steps) to 32 s (24 atoms, 256 k-points, 4 steps) on 16 vCPUs (AMD EPYC), summing to 69 s.", "r²SCAN+rVV10 single point with band energies, 3 runs (24 atoms, 256 k-points, spin-polarised): from 16 s (bands at 14 k-points) to 26 s (bands at 62 k-points) on 16 vCPUs (AMD EPYC), summing to 60 s.", "Together these used 54 vCPU-minutes."]}}